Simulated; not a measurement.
{"formula": "InVO4", "space_group": "Cmcm", "property": "point defect", "of": {"defect": "N on O's site", "site": ["O", "8g", 0.2431, 0.9752, 0.25]}, "method": {"name": "HSE06 supercell at one k-point, with the atoms held where r²SCAN left them after a search in PBEsol, and corrected for its size", "program": "VASP 6.6.1, with our DFT code for the band gap and the permittivities, and pydefect 0.10.1 for the correction", "known_error": "Only two deep acceptors' levels were checked, which were 0.06 and 0.13 eV deeper than measured."}, "notes": ["Each charge's spin was chosen in PBEsol, at a k-point that splits degenerate levels, so a higher one may be the true one. Only the nearest neighbours are listed, so longer bonds may be left out.", "In such a compound of V, HSE06's gap may be too wide as well as too narrow, and the levels' depths err with it.", "The remaining notes are on the crystal's structure and ground state.", "In our tests on thirteen oxides of pentavalent V, the gap in r²SCAN was from 13% narrower than the measured one to 30% wider, and more often wider."], "caution": "Some of these results are doubtful; see the notes after them.", "values": {"host_band_gap_eV": 4.71, "stable_charges": [1, 0, -1], "transition_levels": [{"charges": "+1/0", "above_valence_band_eV": 0.84, "below_conduction_band_eV": 3.87}, {"charges": "0/-1", "above_valence_band_eV": 2.31, "below_conduction_band_eV": 2.4}]}, "structure": {"cell": {"a": 5.745, "b": 8.523, "c": 6.645}, "sites": [["In", "4a", 0, 0, 0], ["V", "4c", 0, 0.3599, 0.25], ["O", "8f", 0, 0.248, 0.0458], ["O", "8g", 0.2431, 0.9752, 0.25]], "relaxed_in": "r²SCAN", "starting_structure": "a measured one from the Crystallography Open Database"}, "ground_state": {"method": "r²SCAN", "program": "our DFT code", "energy_above_hull_meV_per_atom": 0, "magnetic_order": "none"}, "notes_on_the_results": {"notes": ["Charges from +1 to −1 were calculated, in a supercell of 72 atoms whose images lie 9.6 Å apart. There, at one mean-value k-point, away from Γ, VASP relaxed eight defect structures with PBEsol, and then, with r²SCAN, the best at each charge that the defect held. A relaxation stops, often at its first step in the second functional, once it is predicted to gain under 4 meV more in the first or 8 meV in the second, and that gain is counted. One that runs out of steps may have up to 50 meV left. The size correction (after Kumagai and Oba) uses a static permittivity of 7.9 to 10.8 by axis. Of two sites it is on the one that is lowest at a charge of −1, by 0.27 eV in PBEsol. Its other charges were started only there, and on another site its levels may differ.", "VASP then ran HSE06 on three of the defect's structures and on the perfect cell, with the atoms held. Those are the states that were stable in r²SCAN or might become so, and the hybrid hasn't tested any other charge. The valence-band top is the perfect cell's highest level, moved by r²SCAN's step from its k-point to the true top, and the gap of 4.7 eV is HSE06's by our DFT code.", "As the Fermi level rises through the gap, the defect's charge goes from +1 to 0, then −1. (+1/0) lies 0.84 eV above the valence-band top and 3.87 eV below the conduction-band bottom. (0/−1) lies 2.31 eV above the valence-band top and 2.40 eV below the conduction-band bottom.", "Counting from the valence-band top, the study from r²SCAN's energies, in the same gap, has (+1/0) at 0.86 eV; (0/−1) at 2.29 eV.", "At a charge of −1, it has 1 V at 1.74 Å and 2 In at 2.13 Å, where O had 1 V at 1.77 Å and 2 In at 2.18 Å. At a charge of 0, with one unpaired electron and 72% of the atoms' spin on one N, it has 1 V at 1.85 Å and 2 In at 2.19 Å, where O had 1 V at 1.77 Å and 2 In at 2.18 Å. At a charge of +1, with two unpaired electrons and 59% of the atoms' spin on one N, it has 1 V at 1.91 Å, where O had 1 V at 1.77 Å.", "At a charge of −1, HSE06 leaves a force of 0.7 eV/Å, net of any in the perfect cell, on an atom, so that state might gain up to some tenths of an eV by relaxing."]}, "run_times": {"this_property": ["Our DFT code, r²SCAN single point (12 atoms, 60 k-points): 9 s on 4 vCPUs (Intel Xeon Platinum 8375C).", "Our DFT code, HSE06 single point with band energies (12 atoms, 45 k-points, bands at 1 k-point): 47 s on 16 vCPUs (Intel Xeon).", "Our DFT code, r²SCAN single point with band energies (12 atoms, 180 k-points, bands at 4 k-points): 18 s on 4 vCPUs (Intel Xeon).", "Our DFT code, r²SCAN DFPT Γ-point phonons, permittivity and Born charges with their ground state (12 atoms, 60 k-points, further k-points of its own for the field's response): 28 s on 16 vCPUs (AMD EPYC).", "pydefect, finite-size charge corrections, 10 runs: 2 to 3 s each on 4 vCPUs (AMD EPYC), summing to 25 s.", "Its runs, timed or not, include those on the perfect crystal, and the semilocal search for the defect's structures."]}}